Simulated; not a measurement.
{"formula": "Cu2MnIn", "space_group": "Fm-3m", "property": "phonon-limited electrical resistivity", "method": {"name": "Harmonic phonons and their coupling to each spin's electrons by linear response in PBEsol, without spin–orbit coupling, and then the Boltzmann equation with the spins held in the ground state's order, whose result our own script scales to the converged plasma energies", "program": "dft", "known_error": "It leaves out magnons and disorder of the spins, and in our tests it gave 0.24 to 0.79 times the measured resistivities of seven magnets that are ordered at 300 K, and Fe's current a polarisation of 21%, against 77% measured in a film (arXiv:2412.20531)."}, "notes": ["The mesh of phonons stands for a supercell 17 Å wide.", "The current is shared between the spins by Ziman's formula, as if only phonons scattered, and no collision flipped a spin.", "Magnons and disorder of the spins are left out. They add to the resistivity and mix the two spins' currents, the more so the nearer the ordering temperature is, which isn't calculated here.", "A magnet's phonons are interpolated plainly, with no correction from the mesh for the Fermi surface, which can put λ a fifth or more off.", "These numbers are for spins that are held in order, which can itself make directions differ. If the real crystal orders only below 300 K, or not at all, then at 300 K its current isn't polarised, and any disordered moments may scatter more than the phonons do.", "It's in PBEsol since we don't run r²SCAN's linear response on magnets.", "The remaining notes are on the crystal's structure and ground state.", "r²SCAN can give a metal moments that are too large, or that the real one lacks, and can choose the wrong order."], "caution": "Some of these results are doubtful; see the notes after them.", "structure": {"cell": {"a": 6.171}, "sites": [["Cu", "8c", 0.25, 0.25, 0.25], ["Mn", "4a", 0, 0, 0], ["In", "4b", 0.5, 0.5, 0.5]], "relaxed_in": "r²SCAN", "starting_structure": "a measured one from the Crystallography Open Database"}, "values": {"resistivity_300K_microohm_cm": 9.0, "current_weighted_mean_free_path_300K_nm": 13, "currents_spin_polarisation_towards_the_majority_percent": 72, "carriers_by_spin": {"majority": {"plasma_energy_eV": 6.0, "states_at_fermi_level_per_eV_per_atom": 0.16, "electron_phonon_coupling_lambda": 0.28, "transport_electron_phonon_coupling": 0.33}, "minority": {"plasma_energy_eV": 2.9, "states_at_fermi_level_per_eV_per_atom": 0.18, "electron_phonon_coupling_lambda": 0.38, "transport_electron_phonon_coupling": 0.45}}}, "ground_state": {"method": "r²SCAN", "program": "dft", "energy_above_hull_meV_per_atom": 25, "magnetic_order": "ferromagnetic"}, "notes_on_the_results": {"notes": ["The values aren't for the structure given, but for the one to which it relaxes again in PBEsol, where its volume is 3.9% smaller. The moments within its atoms' spheres are 11% below the ground state's, and its net moment is 3.65 μB per formula unit, against the ground state's 4.02.", "Any mean free path isn't scaled to the converged plasma energies, and its convergence wasn't checked. With an eighth of the points on the mesh for the Fermi surface, the resistivity differs by under 1%. For any spin that carries much of the current, the full mesh's density of states is within 3% of the converged one. There were 2 runs, in which the phonons' mesh, the k-points and the Fermi surface's mesh stood for supercells of the following widths. At 13, 39 and 103 Å, some phonons came out imaginary between the calculated wavevectors. The run at 17, 34 and 112 Å gave this result. Since another run had very soft or imaginary phonons, the crystal may be nearly unstable, and the result is rougher than usual."]}, "run_times": {"this_property": ["PBEsol single point (4 atoms, 6×6×6 k-mesh, spin-polarised): 5 s on 4 vCPUs (AMD EPYC).", "PBEsol relaxation, 2 runs (4 atoms, spin-polarised): 10 s (9×9×9 k-mesh, 5 steps) and 17 s (16×16×16 k-mesh, 4 steps) on 4 vCPUs (AMD EPYC).", "PBEsol DFPT electron–phonon coupling with its ground state and Boltzmann resistivity, stopped early after an imaginary phonon (4 atoms, 9×9×9 k-mesh, 3×3×3 q-mesh, spin-polarised): 5.2 min on 16 vCPUs (AMD EPYC).", "PBEsol DFPT electron–phonon coupling with its ground state and Boltzmann resistivity (4 atoms, 8×8×8 k-mesh, 4×4×4 q-mesh, 26×26×26 fine k- and q-mesh, spin-polarised): 6.0 min on 60 vCPUs (Intel Xeon).", "Together these used 7.5 vCPU-hours."]}}